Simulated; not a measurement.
{"formula": "Sc6SbS5", "space_group": "C2/m", "property": "electric field gradients and quadrupole couplings", "method": {"name": "r²SCAN", "program": "dft", "known_error": "In our tests on 74 crystals, 83 quadrupole couplings of various elements lay typically 10% from the measured ones, and within 25% four times in five, though small ones can be far off."}, "notes": ["Spin–orbit coupling is left out, which can move the gradients at and beside Sb. In our tests it moved some heavy elements' by next to nothing, and Bi's in Bi₂Se₃ by over half."], "caution": "Some of these results are doubtful; see the notes after them.", "structure": {"cell": {"a": 6.52, "b": 11.3, "c": 6.55, "beta": 109.48}, "sites": [["Sc", "4i", 0.2629, 0, 0.7354], ["Sc", "8j", 0.2339, 0.3257, 0.7329], ["Sb", "2a", 0, 0, 0], ["S", "2d", 0, 0.5, 0.5], ["S", "4g", 0, 0.3323, 0], ["S", "4h", 0, 0.1613, 0.5]], "relaxed_in": "r²SCAN", "starting_structure": "a calculated one from the Alexandria database"}, "values": {"sites": null}, "ground_state": {"method": "r²SCAN", "program": "dft", "energy_above_hull_meV_per_atom": 63, "magnetic_order": "none"}, "notes_on_the_results": {"notes": ["The gradients are for atoms at rest. Vzz is the tensor's principal value of largest size, in 10²¹ V/m², and η its asymmetry. C_Q is the size of eQVzz/h, for ¹²¹Sb, which has spin 5/2 and Q = −543 mb (Stone, IAEA, INDC(NDS)-0833, 2021). A site's number counts its element's sites in the structure's order. None is given as a value, since a gradient at Sb didn't settle.", "The gradient at Sb didn't settle, since its Vzz of about +0.20 changes by 0.19 on a coarser mesh of k-points.", "Vzz at other sites: Sc1 −2.00, Sc2 −1.78, S1 +1.90, S2 +1.17, S3 +1.19.", "At another element's site that isn't called unsure, a coarser mesh of k-points may change the gradient by up to a quarter, or by 0.04 × 10²¹ V/m² where it is small."]}, "run_times": {"this_property": ["r²SCAN single point with electric field gradients, 2 runs (12 atoms): 14 s (448 k-points) and 16 s (840 k-points) on 16 vCPUs (AMD EPYC)."]}}